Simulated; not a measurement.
{"formula": "HfZrCTe", "space_group": "P-3m1", "property": "orbital make-up of the electronic states", "method": {"name": "r²SCAN, with Löwdin's projections of the states", "program": "our DFT code", "known_error": "In our tests on 61 crystals, our DFT code and VASP agreed within 0.05 eV on a centre and 1 point on a share nine times in ten, but another choice of orbitals often changes a share by 10 to 60% of itself, and typically moves a centre by 0.1 eV, or by 0.3 for an early metal's d and 0.7 for a metal's p."}, "notes": ["Our DFT code projects the states on free atoms' orbitals, made orthogonal by Löwdin's method, and our own script averages over energy, so counts and shares are approximate.", "A shell's centre is the mean energy of the middle 80% of its filled states, over all its element's atoms, and its marks are the means around their 10% and 90% points. Its count includes its share of the bonds, so a formally empty shell has one too.", "Energies are from the Fermi level, and states are counted down to −17 eV. A shell may have gaps between its marks, so its centre is a mean and needn't be a level. Weight in a distant band can pull a mark far out, and the centre too.", "Densities of states are of both spins, and are converged to about 5%, except beside narrow peaks and in dips. Those at the Fermi level are averaged over about 0.1 eV, so beside a steep edge they take in its tail.", "The rest of the states lies in shells that aren't named, such as most elements' outer s, or in no orbital, as between the atoms. Most metals' empty p shells aren't projected on, so their neighbours' counts and shares take in part of that weight.", "These states are calculated without spin–orbit coupling, which would split Hf 5d and Te 5p."], "values": {"filled_shells": {"Hf 5d": {"electrons_per_atom": 3.0, "centre_eV": null, "lower_mark_eV": null, "upper_mark_eV": -0.8}, "Zr 4d": {"electrons_per_atom": 3.0, "centre_eV": null, "lower_mark_eV": null, "upper_mark_eV": -0.8}, "C 2p": {"electrons_per_atom": 3.3, "centre_eV": -3.63, "lower_mark_eV": -5.2, "upper_mark_eV": -2.7}, "Te 5s": {"electrons_per_atom": 1.6, "centre_eV": -12.66, "lower_mark_eV": -13.8, "upper_mark_eV": -9.7}, "Te 5p": {"electrons_per_atom": 4.4, "centre_eV": -4.31, "lower_mark_eV": -6.4, "upper_mark_eV": -1.7}}, "states_at_the_fermi_level_per_eV_per_atom": 0.2, "mean_states_per_eV_per_atom_in_ranges_from_the_fermi_level": {"−1.5 to 0 eV": 0.34, "−0.3 to 0 eV": 0.18, "0 to 0.3 eV": 0.23, "0 to 1.5 eV": 0.39}, "shares_at_the_fermi_level_percent": {"Zr 4d": 48, "Hf 5d": 37, "Te 5p": 6, "C 2p": 5, "Te 5s": 1, "the rest": 4}, "states_at_the_fermi_level_per_eV_per_atom_of_its_element": {"Hf 5d": 0.29, "Zr 4d": 0.37, "C 2p": 0.039, "Te 5s": 0.006, "Te 5p": 0.045}}, "structure": {"cell": {"a": 3.54, "c": 13.191}, "sites": [["Hf", "2d", "1/3", "2/3", 0.0869], ["Zr", "2d", "1/3", "2/3", 0.4109], ["C", "1a", 0, 0, 0], ["C", "1b", 0, 0, 0.5], ["Te", "2d", "1/3", "2/3", 0.7532]], "relaxed_in": "r²SCAN", "starting_structure": "a calculated one from the Open Quantum Materials Database"}, "ground_state": {"method": "r²SCAN", "program": "our DFT code", "energy_above_hull_meV_per_atom": 67, "magnetic_order": "none"}, "notes_on_the_results": {"notes": ["Part of Hf 5d lies far down, among the s bands, which pull its lower mark down to −9.6 eV, and can pull its centre too, which comes out at −3.62 eV, so neither is given as a value.", "Part of Zr 4d lies far down, among the s bands, which pull its lower mark down to −8.4 eV, and can pull its centre too, which comes out at −3.14 eV, so neither is given as a value.", "Within 1.5 eV of the Fermi level the density of states, per eV and atom and averaged over about 0.1 eV, is highest (0.55) at −1.00 eV. It stays above half of that from −1.83 to −0.63 eV, which reaches beyond those 1.5 eV. Within 1.5 eV of the Fermi level it is lowest (0.17) at −0.25 eV."]}, "run_times": {"this_property": ["Our DFT code, r²SCAN single point with density of states (8 atoms, 432 k-points, 2,205-point k-mesh for the density of states): 20 s on 16 vCPUs (Intel Xeon)."]}}